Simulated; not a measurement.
{"material": "amorphous Zr₄₄Ge₃₇Hf₁₉ oxide", "nominal_atomic_percent": {"Ge": 12.33, "Hf": 6.33, "O": 66.67, "Zr": 14.67}, "how_its_cells_were_made": "The learned potential PET-MAD-S 1.6 cooled 6 melts of about 100 atoms (starting temperature 3700 to 4300 K) at 80 to 95 K/ps, with its pressure corrected to DFT's, to 45% of their starting temperature, and then to 300 K in a few ps. VASP, in r²SCAN+rVV10 without spin, then relaxed each glass's atoms and volume at 0 K. Springs kept the hot anions from pairing. So fast a quench leaves more disorder than a real glass has, and the composition may really crystallise or unmix.", "cell": "Number 1 of 6. One cell's values scatter about the glass's.", "atoms_in_the_cell": {"Ge": 12, "Hf": 6, "O": 66, "Zr": 15}, "structure": {"method": "A learned potential's quench, last relaxed in r²SCAN+rVV10 by our DFT code.", "cubic_cell_side_angstrom": 10.863, "positions_angstrom": {"Ge": [[7.78, 5.66, 2.44], [4.5, 3.04, 0.86], [8.26, 8.01, 8.66], [3.83, 8.12, 7.28], [5.9, 9.78, 9.3], [1.63, 4.35, 7.8], [6.37, 3.89, 9.66], [9.51, 10.77, 4.02], [8.1, 5.74, 5.53], [1.69, 7.88, 0.86], [9.19, 5.07, 9.44], [3.98, 2.66, 6.5]], "Hf": [[3.43, 5.76, 2.7], [8.6, 1.6, 9.06], [7.78, 2.2, 2.02], [3.62, 8.79, 3.84], [0.27, 7.04, 7.17], [4.85, 5.6, 6.13]], "O": [[8.85, 7.02, 2.58], [3.1, 4.25, 6.71], [5.0, 9.43, 7.72], [2.16, 8.38, 7.47], [9.26, 6.5, 8.28], [10.47, 0.97, 9.53], [10.72, 5.35, 3.33], [6.96, 2.45, 4.06], [7.28, 9.05, 1.28], [6.44, 0.78, 2.16], [4.2, 7.29, 10.56], [0.28, 3.11, 0.84], [8.48, 4.12, 2.04], [1.64, 6.03, 8.46], [4.25, 5.11, 4.31], [6.24, 3.04, 0.43], [0.56, 2.75, 4.61], [8.64, 1.73, 0.24], [1.72, 0.29, 10.61], [9.5, 6.76, 5.52], [9.6, 3.53, 8.76], [9.25, 8.68, 9.94], [0.17, 7.52, 1.65], [4.16, 2.18, 2.36], [3.77, 1.66, 7.87], [2.18, 7.18, 3.45], [6.63, 6.15, 1.25], [8.64, 4.06, 5.82], [6.76, 6.0, 6.61], [1.62, 1.05, 2.19], [1.48, 10.86, 8.03], [7.48, 5.21, 9.76], [6.98, 2.74, 8.5], [5.51, 9.65, 4.6], [4.24, 6.53, 7.93], [1.13, 2.59, 7.45], [0.29, 4.91, 6.71], [7.11, 5.62, 4.07], [4.78, 4.35, 9.26], [7.96, 10.77, 4.83], [1.43, 8.32, 10.08], [6.67, 8.15, 9.55], [9.84, 9.24, 3.26], [5.89, 0.97, 6.06], [2.66, 9.96, 5.13], [10.48, 10.04, 0.7], [4.88, 10.0, 10.7], [4.22, 7.6, 5.61], [2.14, 3.76, 9.42], [3.68, 1.87, 10.69], [7.81, 8.62, 7.11], [10.54, 8.89, 7.72], [10.69, 0.24, 5.25], [7.18, 10.85, 8.75], [4.67, 7.47, 2.59], [3.64, 1.99, 4.92], [8.88, 1.68, 6.94], [4.11, 4.72, 0.93], [2.09, 6.12, 0.78], [0.72, 8.0, 5.47], [5.48, 3.6, 6.38], [10.04, 5.66, 10.8], [9.45, 1.13, 2.7], [2.65, 9.09, 1.64], [2.1, 4.19, 2.62], [4.02, 10.58, 2.91]], "Zr": [[7.2, 2.52, 6.06], [10.41, 2.98, 6.24], [0.33, 4.95, 1.46], [0.28, 9.8, 9.48], [6.68, 9.96, 6.15], [1.12, 9.92, 6.29], [3.31, 0.18, 1.09], [2.16, 2.45, 3.5], [5.72, 7.85, 0.9], [3.39, 5.71, 9.82], [5.45, 0.85, 3.83], [2.18, 1.66, 9.08], [10.76, 7.25, 3.76], [10.75, 1.18, 0.86], [9.16, 8.62, 1.25]]}}, "density": {"method": "The volume that VASP's r²SCAN+rVV10 gave after the learned potential's quench.", "known_error": "It was 4% from the measured density (root mean square) in 45 oxide glasses and dense films.", "g_per_cm3": 5.66}, "thermal_conductivity": {"method": "Calculated by the harmonic theory of Allen and Feldman, in r²SCAN+rVV10 without spin, by our plane-wave PAW DFT code. That relaxed the cell's atoms again at its volume, to 0.003 eV/Å, and found its force constants by perturbation theory, at 500 eV and Γ. They were interpolated to 4×4×4 wavevectors, with the long-ranged forces of the Born charges. A mode's diffusivity sums its couplings to the others by the heat flux, and we gave that sum's delta function a Gaussian's standard deviation of 1.1 meV, which is four spacings of the lower half of the modes. The modes have Bose–Einstein statistics, and the structure is frozen at every temperature. Anharmonicity, the long free paths of sound waves, any electrons' heat and a film's interfaces are left out.", "known_error": "It usually reads low, and it failed its check on films. For about 55 bulk oxide glasses at room temperature, it gave a median 0.8 of the measured value, and 0.65 to 1.1 for eight in ten. About a quarter of those were measured as diffusivities, which we multiplied by our own heat capacities. For 19 oxide and nitride films the median was 0.8 too, but that range was 0.5 to 1.6, and it predicted the changes between one laboratory's films no better than assuming none. In–Zn and In–Ga–Zn oxides read 0.45 to 0.75, and no oxide of Hf or Zr could be checked. Other temperatures are nearly unchecked, and the cold values can be much lower still, as Si₃N₄'s was at 100 K.", "at_300_k_w_per_m_k": 0.843, "along_x_y_and_z_at_300_k_w_per_m_k": [0.866, 0.815, 0.848], "by_temperature_w_per_m_k": {"100 K": 0.438, "150 K": 0.595, "200 K": 0.705, "250 K": 0.785, "300 K": 0.843, "400 K": 0.918, "500 K": 0.962, "600 K": 0.989}}, "dielectric_response": {"method": "Perturbation theory in r²SCAN+rVV10 by our DFT code, on a shifted 2×2×2 mesh, with the ions' part from the harmonic modes at Γ. One soft mode can dominate that part in a cell.", "known_error": "These weren't themselves checked against measurements. In 356 oxide cells both constants were a median 2% above those of a method in VASP, whose static constant erred by about 25% against measured oxides. That one was 1.6 to 1.8 times too high for five of nine films with much La or Zr, and only 0.4 to 0.6 of the four highest measured constants, those of Nb₂O₅, SrTa₂O₆, LaLuO₃ and a bismuth borate.", "electronic_dielectric_constant": 3.98, "static_dielectric_constant": 16.5, "mean_born_charges_e": {"Ge": 3.59, "Hf": 5.15, "O": -2.28, "Zr": 5.11}}, "run_times": ["r²SCAN+rVV10 relaxation, perturbation theory with a field and Allen–Feldman sums in our DFT code (99 atoms): 664 s on 16 vCPUs (AMD EPYC)."]}